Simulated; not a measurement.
{"formula": "C6H3ONCl4", "space_group": "P-1", "property": "orbital make-up of the electronic states", "method": {"name": "r²SCAN+rVV10, with Löwdin's projections of the states", "program": "our DFT code", "known_error": "In our tests on 61 crystals, our DFT code and VASP agreed within 0.05 eV on a centre and 1 point on a share nine times in ten, but another choice of orbitals often changes a share by 10 to 60% of itself, and typically moves a centre by 0.1 eV, or by 0.3 for an early metal's d and 0.7 for a metal's p."}, "notes": ["Our DFT code projects the states on free atoms' orbitals, made orthogonal by Löwdin's method, and our own script averages over energy, so counts and shares are approximate.", "A shell's centre is the mean energy of the middle 80% of its filled states, over all its element's atoms, and its marks are the means around their 10% and 90% points. Its count includes its share of the bonds, so a formally empty shell has one too.", "Energies are from the valence-band top, and states are counted down to −12 eV. A shell may have gaps between its marks, so its centre is a mean and needn't be a level. Weight in a distant band can pull a mark far out, and the centre too.", "The shares of the highest filled and the lowest empty state are means over any states that are degenerate with them. Those within 0.3 eV can differ, since a flatter band nearby can outweigh that state.", "The rest of the states lies in shells that aren't named, such as most elements' outer s, or in no orbital, as between the atoms.", "The remaining notes are on the crystal's structure and ground state.", "In a crystal of molecules, the gap in r²SCAN+rVV10 was typically 35 to 45% narrower than by G₀W₀ in our tests."], "caution": "Some of these results are doubtful; see the notes after them.", "structure": {"cell": {"a": 6.058, "b": 8.427, "c": 9.099, "alpha": 91.36, "beta": 106.98, "gamma": 96.35}, "sites": [["C", "2i", 0.0091, 0.1028, 0.2485], ["C", "2i", 0.091, 0.9561, 0.2845], ["C", "2i", 0.1116, 0.1711, 0.1423], ["C", "2i", 0.2437, 0.9364, 0.1977], ["C", "2i", 0.3899, 0.6652, 0.2773], ["C", "2i", 0.3797, 0.8137, 0.1774], ["H", "2i", 0.0448, 0.8751, 0.3635], ["H", "2i", 0.0927, 0.2832, 0.0883], ["H", "2i", 0.3516, 0.0886, 0.0417], ["O", "2i", 0.4949, 0.8219, 0.0869], ["N", "2i", 0.2509, 0.0695, 0.1134], ["Cl", "2i", 0.1076, 0.5798, 0.277], ["Cl", "2i", 0.1862, 0.8137, 0.6798], ["Cl", "2i", 0.4376, 0.2656, 0.5326], ["Cl", "2i", 0.476, 0.4825, 0.7938]], "relaxed_in": "r²SCAN+rVV10", "starting_structure": "a measured one from the Crystallography Open Database"}, "values": {"filled_shells": {"C 2p": {"electrons_per_atom": 2.4, "centre_eV": -5.43, "lower_mark_eV": -9.4, "upper_mark_eV": -0.8}, "H 1s": {"electrons_per_atom": 0.6, "centre_eV": -7.15, "lower_mark_eV": -10.2, "upper_mark_eV": -5.1}, "O 2p": {"electrons_per_atom": 4.5, "centre_eV": -4.06, "lower_mark_eV": -7.5, "upper_mark_eV": -1.2}, "N 2p": {"electrons_per_atom": 3.4, "centre_eV": -6.16, "lower_mark_eV": -9.9, "upper_mark_eV": -1.5}, "Cl 3p": {"electrons_per_atom": 5.0, "centre_eV": -3.4, "lower_mark_eV": -7.0, "upper_mark_eV": -1.8}}, "shares_within_0.3_eV_of_the_valence_band_top_percent": {"C 2p": 67, "Cl 3p": 19, "O 2p": 9, "N 2p": 3, "the rest": 1}, "shares_within_0.3_eV_of_the_conduction_band_bottom_percent": {"C 2p": 58, "O 2p": 20, "Cl 3p": 8, "N 2p": 7, "the rest": 5}, "shares_of_the_highest_filled_state_percent": {"C 2p": 64, "Cl 3p": 22, "O 2p": 7, "N 2p": 5, "the rest": 1}, "shares_of_the_lowest_empty_state_percent": {"C 2p": 59, "O 2p": 19, "N 2p": 8, "Cl 3p": 7, "the rest": 6}}, "ground_state": {"method": "r²SCAN+rVV10", "program": "our DFT code", "energy_above_hull_meV_per_atom": 235, "magnetic_order": "none"}, "notes_on_the_results": {"notes": ["What a shell has below the lowest energy that is counted, as in the 2s bands of N, O and F, is left out, so its count can be short. That limit may run through a band here, so the marks and centres of H 1s may depend on it."]}, "run_times": {"this_property": ["Our DFT code, r²SCAN+rVV10 single point with density of states (30 atoms, 45 k-points, 490-point k-mesh for the density of states): 47 s on 16 vCPUs (AMD EPYC)."]}}